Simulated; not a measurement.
{"formula": "K3NpTi2Se6", "space_group": "C2/m", "property": "relaxed structure and formation energy", "method": {"name": "r²SCAN+rVV10", "program": "dft", "known_error": "On compounds of Pa to Cm in our tests, with or without rVV10, it missed over 50 measured formation enthalpies by 0.07 to 0.08 eV per atom and 147 volumes by 2.2% on average."}, "notes": ["A learned potential took the relaxation's first steps, and DFT finished it. No distortion of lower symmetry was looked for, except any that an order of spins or orbitals brings, so the crystal may be unstable against one.", "The values with spin–orbit coupling rest on a further run, with no atom moved and the spins started along c. All the others leave it out. With Pa to Cm we haven't tested the coupling's effect on the formation energy against measurement, and it can differ much between functionals and between programs.", "The hull is built from a list of measured and predicted phases of these elements, in the same method. Most of those were relaxed by a learned potential and then loosely by DFT, which in a few left the potential's cell as it was.", "In our tests the cohesive energies of 22 transition metals missed by 0.4 eV per atom on average, and a compound carries its elements' errors in proportion.", "In our tests the cohesive energies of Th to Cm missed by up to 1 eV per atom.", "A label such as K1 counts that element's sites, in the structure's order.", "The formation energy is relative to bcc K, α-Np, ω-Ti (lower in r²SCAN+rVV10 than its usual form) and trigonal Se.", "Our list of phases has no other structure of this formula, so none was compared.", "A partly filled 5f shell has several states in r²SCAN, and a calculation can end in one that is up to 0.1 eV per atom above the lowest, with another gap and another ranking of the magnetic orders.", "The moments on neptunium are the spins alone, without the orbital moment, which opposes the spin and is usually as large or larger. The real moments on neptunium, and their order, may be quite different, or they may vanish.", "Neptunium has no stable isotope, so this crystal is radioactive.", "r²SCAN+rVV10 can choose the wrong magnetic order, or give one to a crystal that really has none."], "caution": "Some of these results are doubtful; see the notes after them.", "values": {"formation_energy_eV_per_atom": -1.535, "energy_above_hull_meV_per_atom": 28, "cohesive_energy_eV_per_atom": 4.35, "band_gap_eV": 0.08, "gap_is_direct": false, "least_direct_gap_eV": 0.17, "density_g_per_cm3": 4.9, "volume_Å3_per_atom": 26.1, "magnetic_order": "ferromagnetic", "kind_of_order_is_decided_in_this_method": false, "net_moment_μB_per_formula_unit": 6.0, "formation_energy_with_spin_orbit_eV_per_atom": -1.521, "band_gap_with_spin_orbit_eV": 0.0, "dimensions_of_bonding": 3, "is_polar": false, "nearest_neighbours_Å": {"Ti–Se": 2.64, "Np–Se": 2.87, "K–Se": 3.13}, "neighbours": {"K1": "6 Se (2 at 3.13 and 4 at 3.28 Å)", "K2": "6 Se (2 at 3.17, 2 at 3.28 and 2 at 3.32 Å) [KSe₆ octahedron, angles 73 to 108°]", "Np": "6 Se (2 at 2.87 and 4 at 2.90 Å) [NpSe₆ octahedron, angles 83 to 97°]", "Ti": "6 Se (2 at 2.64, 2 at 2.68 and 2 at 2.72 Å) [TiSe₆ octahedron, angles 82 to 93°]", "Se1": "2 Ti at 2.68 Å, 1 Np at 2.87 Å and 3 K (1 at 3.13 and 2 at 3.28 Å)", "Se2": "2 Ti at 2.64 and 2.72 Å, 1 Np at 2.90 Å and 3 K (1 at 3.17, 1 at 3.28 and 1 at 3.32 Å)"}, "shortest_distances_of_other_pairs_Å": {"K–K": 3.87, "Ti–Ti": 3.98, "Np–Ti": 4.0}, "lowest_mixture_of_other_formulas": [{"formula": "KNpSe2", "space_group": "R-3m", "share_of_atoms": 0.333, "formation_energy_eV_per_atom": -1.807, "structure_is_from": "Alexandria"}, {"formula": "K4TiSe4", "space_group": "C2/c", "share_of_atoms": 0.321, "formation_energy_eV_per_atom": -1.466, "structure_is_from": "our own calculations"}, {"formula": "KTi6Se8", "space_group": "P-3", "share_of_atoms": 0.179, "formation_energy_eV_per_atom": -1.417, "structure_is_from": "the Materials Project"}, {"formula": "KTi5Se8", "space_group": "C2/m", "share_of_atoms": 0.167, "formation_energy_eV_per_atom": -1.423, "structure_is_from": "the Materials Project"}], "energy_above_that_mixture_meV_per_atom": 28}, "structure": {"cell": {"a": 6.9, "b": 12.06, "c": 7.864, "beta": 106.83}, "sites": [["K", "2a", 0, 0, 0], ["K", "4g", 0, 0.3397, 0], ["Np", "2d", 0, 0.5, 0.5], ["Ti", "4h", 0, 0.1674, 0.5], ["Se", "4i", 0.2072, 0, 0.6951], ["Se", "8j", 0.251, 0.323, 0.6991]], "relaxed_in": "r²SCAN+rVV10", "before_relaxation": {"source": "a calculated one from the Alexandria database", "space_group": "C2/m", "cell": {"a": 6.881, "b": 11.954, "c": 8.008, "beta": 106.8}, "sites": [["K", "2a", 0, 0, 0], ["K", "4g", 0, 0.3378, 0], ["Np", "2d", 0, 0.5, 0.5], ["Ti", "4h", 0, 0.1688, 0.5], ["Se", "4i", 0.2109, 0, 0.6933], ["Se", "8j", 0.2423, 0.3235, 0.6963]]}}, "notes_on_the_results": {"notes": ["Through its 6 Se, Np shares edges with 6 Ti. Through its 6 Se, Ti shares edges with 3 Np and 3 Ti. That count leaves out K.", "The magnetic order is undecided, since an order that lay near or below parallel spins in rougher runs has no final run on this structure.", "The band gap is indirect, from a point near k = (0.31, 0.67, 0.13) to the zone-boundary point k = (0.5, 0.5, −0.5). Both edges of the gap belong to the majority spin. The least direct gap within one spin lies at the zone-boundary point k = (0.5, 0.5, −0.5). r²SCAN puts the filled 5f levels of neptunium too high and the empty ones too low, so the real gap may be much wider than r²SCAN's. Here k is in the reciprocal axes of the conventional cell.", "With spin–orbit coupling any gap is at most 0.02 eV.", "A run with spin–orbit coupling can settle in several states, so it was started both afresh and from the saved density of a run without the coupling. The start from the density gives the values with the coupling, since it ended 60 meV per Np atom below the fresh start, which had no gap, or one under 0.05 eV. These starts can't rule out a still lower state. Each run that read the density was on the DFT code, and its time includes a repeat of the run that saved it."]}, "run_times": {"relaxation_and_ground_state": ["The learned potential PET-OMat, first guess at the structure, which DFT may not use (12 atoms): 10 s on 4 vCPUs (AMD EPYC).", "r²SCAN+rVV10 single point (12 atoms, 40 k-points, spin-polarised): 2.8 min on 4 vCPUs (Intel Xeon).", "r²SCAN+rVV10 single point, 27 runs (spin-polarised): from 12 s (12 atoms, 100 k-points, light settings) to 12 min (24 atoms, 60 k-points, light settings) on 16 vCPUs, summing to 96 min.", "r²SCAN+rVV10 relaxation, 8 runs (spin-polarised): from 3.0 min (24 atoms, 30 k-points, 6 steps) to 30 min (24 atoms, 30 k-points, 8 steps) on 16 vCPUs, summing to 94 min.", "r²SCAN+rVV10 relaxation (24 atoms, 72 k-points, spin-polarised, 6 steps): 35 min on 32 vCPUs (Intel Xeon).", "r²SCAN+rVV10 relaxation, with its SCF unconverged (24 atoms, 72 k-points, spin-polarised): 9.4 min on 16 vCPUs (Intel Xeon).", "r²SCAN+rVV10 single point with band energies, 3 runs (12 atoms, spin-polarised): from 56 s (45 k-points, bands at 18 k-points) to 5.4 min (294 k-points, bands at 23 k-points) on 16 vCPUs (Intel Xeon), summing to 9.7 min.", "r²SCAN+rVV10+SOC single point with band energies (12 atoms, 45 k-points, bands at 18 k-points): 7.1 min on 16 vCPUs (Intel Xeon).", "r²SCAN+rVV10+SOC single point with band energies (12 atoms, 45 k-points, bands at 18 k-points): 19 min on 4 vCPUs (Intel Xeon).", "Together these used 78 vCPU-hours."]}}